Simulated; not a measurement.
{"formula": "Hf2TiNi3PdAs4", "space_group": "Pm", "property": "band gap", "method": {"name": "HSE06, without phonons or spin–orbit coupling, but for the values that name the coupling", "program": "dft", "known_error": "In our tests HSE06 closed several narrow gaps, of up to 0.3 eV, and an optical one of 0.75 eV. A zero can also be false where the real crystal has a lower symmetry."}, "values": {"band_gap_eV": 0.0, "band_gap_with_spin_orbit_eV": 0.0}, "structure": {"cell": {"a": 6.445, "b": 3.776, "c": 7.254, "beta": 89.88}, "sites": [["Hf", "1a", 0, 0, 0], ["Hf", "1b", 0.4521, 0.5, 0.5034], ["Ti", "1a", 0.5168, 0, 0.1222], ["Ni", "1a", 0.6029, 0, 0.7555], ["Ni", "1b", 0.3589, 0.5, 0.8717], ["Ni", "1b", 0.8184, 0.5, 0.2503], ["Pd", "1a", 0.121, 0, 0.3806], ["As", "1a", 0.2258, 0, 0.7066], ["As", "1a", 0.7349, 0, 0.4364], ["As", "1b", 0.2354, 0.5, 0.1752], ["As", "1b", 0.7235, 0.5, 0.9215]], "relaxed_in": "r²SCAN", "starting_structure": "a calculated one from the Open Quantum Materials Database"}, "ground_state": {"method": "r²SCAN", "program": "dft", "energy_above_hull_meV_per_atom": 24, "band_gap_eV": 0.0, "band_gap_with_spin_orbit_eV": 0.0, "magnetic_order": "none"}, "notes_on_the_results": {"notes": ["The valence and conduction bands overlap, by at least 0.36 eV.", "When HSE06 is made self-consistent with spin–orbit coupling, any gap is still under 0.05 eV."]}, "run_times": {"this_property": ["HSE06 single point with band energies (11 atoms, 105 k-points, bands at 16 k-points): 67 s on 16 vCPUs (AMD EPYC).", "HSE06+SOC single point with band energies (11 atoms, 105 k-points, bands at 4 k-points): 7.8 min on 32 vCPUs (Intel Xeon).", "Together these used 4.4 vCPU-hours."]}}